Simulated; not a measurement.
{"formula": "BaAl2Ge2", "space_group": "Pnma", "property": "plasma frequency and Fermi velocity", "method": {"name": "r²SCAN", "program": "The DFT code and BoltzTraP2 26.3.1", "known_error": "In our tests on 28 metals, its plasma frequencies missed the measured ones by 13% in the median and were mostly too high, most of all in the magnets Fe and FeSn, at 1.7 and 2.6 times the measured."}, "notes": ["BoltzTraP2 interpolated the bands from 1360 irreducible k-points. The sums over the Fermi surface are at 300 K, without spin–orbit coupling. The plasma frequency is Drude's, unscreened. All electrons are taken to have one mean free path λ, which isn't calculated. Correlations that make electrons heavier are left out."], "caution": "Some of these results are doubtful; see the notes after them.", "values": {"plasma_frequency_eV": 0.75, "rms_fermi_velocity_1e5_m_per_s": 3.15, "resistivity_times_mean_free_path_1e-16_ohm_m2": 291, "lowest_plasma_frequency_eV": 0.43, "highest_plasma_frequency_eV": 1.03, "resistivity_times_mean_free_path_along_best_axis_1e-16_ohm_m2": 169, "resistivity_times_mean_free_path_along_worst_axis_1e-16_ohm_m2": 689}, "structure": {"cell": {"a": 10.271, "b": 4.272, "c": 10.99}, "sites": [["Ba", "4c", 0.2484, 0.25, 0.1752], ["Al", "4c", 0.0411, 0.25, 0.8833], ["Al", "4c", 0.1003, 0.25, 0.4528], ["Ge", "4c", 0.3527, 0.25, 0.4594], ["Ge", "4c", 0.4769, 0.25, 0.843]], "relaxed_in": "r²SCAN", "starting_structure": "a measured one from the Crystallography Open Database"}, "ground_state": {"method": "r²SCAN", "program": "dft", "energy_above_hull_meV_per_atom": 0, "magnetic_order": "none"}, "notes_on_the_results": {"notes": ["The plasma frequency is 1.03 eV along b, 0.67 along a and 0.43 along c, with a root mean square of 0.75.", "The resistivity times λ is 169 × 10⁻¹⁶ Ω m² along b, 340 along a and 689 along c, with a harmonic mean of 291.", "In this method it has few carriers, whose number rests on a slight overlap of the bands, so these figures are only rough.", "The remaining notes are on the crystal's structure and ground state.", "The ground state's bands, in r²SCAN, touch or overlap only slightly, and that functional can close a real gap."]}, "run_times": {"this_property": ["r²SCAN single point with band energies, 9 runs (20 atoms, 96 k-points): from 14 s (bands at 36 k-points) to 2.0 min (bands at 1,360 k-points) on 16 vCPUs (AMD EPYC), summing to 6.2 min.", "BoltzTraP2, band interpolation and Boltzmann transport, 5 runs (20 atoms): from 2 s (6 bands, 36 irreducible k-points) to 10 s (8 bands, 1,360 irreducible k-points) on 4 vCPUs (Intel Xeon), summing to 21 s.", "Together these used 1.7 vCPU-hours."]}}